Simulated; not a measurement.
{"formula": "V1.5Cr0.5WO6", "space_group": "P4_2/mnm", "property": "random alloy", "of": {"alloy": "(V1-xCrx)2WO6", "x": 0.25}, "method": {"name": "r²SCAN+U (U = 1 eV on Cr, 1 eV on V and 3 eV on W) on a special quasirandom cell of 72 atoms, at 0 K and without the entropy of mixing; the gap is HSE06's without spin–orbit coupling, from that cell's highest filled level to its lowest empty one", "program": "The DFT code, and icet 4.0 for the arrangement", "known_error": "In our tests on 44 magnetic insulators of 3d metals, HSE06 missed the measured gap, mostly an edge of absorption, by 0.7 eV on average, and was usually too wide."}, "notes": ["The gap is that of one small arrangement, whose outermost levels may lie on a few atoms, so it can differ in a larger cell.", "In our tests two codes' mixing energies differed by up to 1.3 meV per atom, which here would be 0.03 eV in the interaction parameter.", "r²SCAN+U can choose the wrong magnetic order for an end member, or give one to a crystal that really has none.", "The cell holds only 4 Cr atoms, so it is a rough stand-in for a random alloy.", "The distances are means over each shared site's 6 nearest atoms.", "The formation energy is relative to Cr's fitted energy, V's fitted energy, W's fitted energy and O₂'s fitted energy."], "structure": {"cell": {"a": 4.616, "c": 8.945}, "sites": [[{"V": 0.75, "Cr": 0.25}, "4e", 0, 0, 0.3346], ["W", "2a", 0, 0, 0], ["O", "4f", 0.2939, 0.2939, 0], ["O", "8j", 0.303, 0.303, 0.3404]], "relaxed_in": "r²SCAN+U", "starting_structure": "one between the relaxed V2WO6 and Cr2WO6, both begun in the structure of V2WO6, which is a measured one from the Crystallography Open Database"}, "values": {"band_gap_eV": 2.25, "mixing_energy_meV_per_atom": -0.6, "interaction_parameter_eV_per_shared_site": -0.015, "formation_energy_eV_per_atom": -2.395, "net_spin_moment_μB_per_atom": 0.0, "mean_sizes_of_spin_moments_in_atomic_spheres_μB": {"Cr": 2.43, "V": 1.5}, "density_g_per_cm3": 6.66, "volume_Å3_per_atom": 10.59, "volume_above_vegards_law_percent": 0.0, "mean_nearest_neighbour_distances_Å": {"V–O": 2.01, "Cr–O": 1.99}}, "ground_state": {"method": "r²SCAN+U", "program": "dft", "energy_above_hull_meV_per_atom": 0}, "notes_on_the_results": {"notes": ["The cell's spins were started in the antiferromagnetic order that was found for V2WO6, with its ions' orbitals filled as in the end members. No other start was tried, so a lower state may exist, and a real alloy's spins may be disordered. The mixing energy is taken from each end member's own lowest state, which for Cr2WO6 is antiferromagnetic.", "The search for the arrangement kept half of the Cr atoms on the sites of each direction of spin, as a random alloy has them on average.", "The structure is the supercell's average, in V2WO6's symmetry, and the atoms lie up to 0.04 Å from its sites. A learned potential took the relaxation's first steps, and DFT finished it."]}, "run_times": {"this_property": ["r²SCAN+U single point, 14 runs (18 atoms): from 9 s (100 k-points, light settings) to 32 s (100 k-points, spin-polarised, light settings) on 4 vCPUs (AMD EPYC), summing to 4.0 min.", "r²SCAN+U single point, 11 runs (spin-polarised): from 12 s (18 atoms, 256 k-points) to 14 min (72 atoms, 4×4×4 k-mesh) on 16 vCPUs, summing to 18 min.", "r²SCAN+U search for the lowest filling of the orbitals, 2 runs (18 atoms, 18 k-points, spin-polarised, light settings): 13 s to 2.4 min each on 4 vCPUs (AMD EPYC).", "r²SCAN+U relaxation, 3 runs (spin-polarised): from 16 s (18 atoms, 100 k-points, 6 steps) to 9.4 min (72 atoms, 36 k-points, 6 steps) on 16 vCPUs, summing to 10 min.", "r²SCAN+U single point with band energies, 4 runs (spin-polarised): from 10 s (18 atoms, 192 k-points, bands at 10 k-points) to 27 min (72 atoms, 4×4×4 k-mesh, bands at 68 k-points) on 16 vCPUs, summing to 38 min.", "r²SCAN+U single point with band energies (18 atoms, 64 k-points, bands at 10 k-points, spin-polarised): 21 s on 4 vCPUs (AMD EPYC).", "r²SCAN+U+SOC single point with band energies (18 atoms, 64 k-points, bands at 10 k-points): 53 s on 16 vCPUs (AMD EPYC).", "The learned potential PET-OMat, first guess at the structure, which DFT may not use (18 atoms): 8 s on 4 vCPUs (AMD EPYC).", "r²SCAN+U single point, 12 runs: from 8 s (18 atoms, 75 k-points, light settings) to 64 s (18 atoms, 192 k-points, spin-polarised) on 4 vCPUs (Intel Xeon), summing to 6.0 min.", "r²SCAN+U single point, 8 runs (36 atoms, 32 k-points, spin-polarised, light settings): 11 to 22 s each on 16 vCPUs (Intel Xeon), summing to 2.0 min.", "r²SCAN+U relaxation, 2 runs (18 atoms, 75 k-points, spin-polarised): 8 s (6 steps) and 15 s (5 steps) on 16 vCPUs (Intel Xeon).", "r²SCAN+U single point with band energies, 3 runs (18 atoms, 192 k-points, spin-polarised): from 14 s (bands at 7 k-points) to 36 s (bands at 59 k-points) on 16 vCPUs (Intel Xeon), summing to 68 s.", "The learned potential PET-OMat, relaxations of the shaken end members, with the choice of their supercell (72 atoms): 34 s on 4 vCPUs (AMD EPYC).", "icet and the learned potential PET-OMat, search for a special quasirandom structure, and its relaxation to start DFT from, 2 runs (72 atoms): 32 to 45 s each on 4 vCPUs (AMD EPYC).", "HSE06 single point with band energies (72 atoms, 8 k-points, bands at 3 k-points, spin-polarised): 9.2 min on 32 vCPUs (Intel Xeon).", "Together these used 25 vCPU-hours.", "Of these, the runs added for a random alloy's supercell (methods run: r²SCAN+U, a learned potential, HSE06) used 24 vCPU-hours.", "A calculation may also rest on runs that weren't added for it.", "Its runs, timed or not, include those on its pure end members."]}}